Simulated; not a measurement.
{"formula": "BaSrMgBi2", "space_group": "Cmc2_1", "property": "spontaneous polarisation and its reversal", "method": {"name": "r²SCAN+rVV10, with a search for a non-polar structure from which the Berry phase could be followed, at 0 K", "program": "The DFT code, with our own scripts for that search", "known_error": "In our tests on eight crystals a second program repeated the reference's energy within about 4 meV per atom, but those references all had sound paths to their crystals, and lay less than 200 meV per atom above them."}, "notes": ["The reference was relaxed with its symmetry held, and is given with its own axes, origin and order of sites.", "References were sought only in the crystal's primitive cell. An antipolar order that needs a larger cell wasn't tried, and could lie far lower, even below the crystal.", "The values leave out spin–orbit coupling.", "The remaining notes are on the crystal's structure and ground state.", "The ground state's two gaps alone don't show whether spin–orbit coupling has inverted the bands.", "Without spin–orbit coupling, the gap in r²SCAN+rVV10 of a compound of Pb, Bi or Po can be far wider than the real one, as it is in PbTe and Bi₂Te₃.", "With spin–orbit coupling a gap in r²SCAN+rVV10 is usually too narrow, unless the bands are inverted, so it needn't be nearer the real one than the gap without."], "caution": "Some of these results are doubtful; see the notes after them.", "structure": {"cell": {"a": 4.951, "b": 18.918, "c": 7.881}, "sites": [["Ba", "4a", 0, 0.201, 0], ["Sr", "4a", 0, 0.0228, 0.3029], ["Mg", "4a", 0, 0.4067, 0.1404], ["Bi", "4a", 0, 0.1667, 0.5471], ["Bi", "4a", 0, 0.4382, 0.5183]], "relaxed_in": "r²SCAN+rVV10", "starting_structure": "a guess, made by putting other elements into another crystal's structure, and relaxing or resizing it with learned potentials"}, "values": {"spontaneous_polarisation_μC_per_cm2": null, "switching_barrier_upper_bound_meV_per_atom": null, "polar_well_depth_upper_bound_meV_per_atom": 41.7, "ideal_switching_field_upper_bound_MV_per_cm": null, "reference_energy_above_the_crystal_meV_per_atom": 41.7, "reference_structure": {"space_group": "Cmcm", "cell": {"a": 5.056, "b": 18.872, "c": 7.619}, "sites": [["Ba", "4c", 0, 0.1995, 0.25], ["Sr", "4a", 0, 0, 0], ["Mg", "4c", 0, 0.4083, 0.25], ["Bi", "4c", 0, 0.5654, 0.25], ["Bi", "4c", 0, 0.8348, 0.25]]}}, "ground_state": {"method": "r²SCAN+rVV10", "program": "dft", "energy_above_hull_meV_per_atom": 0, "magnetic_order": "none"}, "notes_on_the_results": {"notes": ["No polarisation or barrier is given. The reference is a non-polar structure halfway to the reversed crystal, but it has no gap, or one under 0.15 eV, in r²SCAN+rVV10 (whose gaps are usually too narrow). Each atom is taken straight to a nearby place of its kind in the reversed copy, so routes on which a group turns far, and most on which layers slide, aren't tried.", "The search went on to far references, which take a large shear, or a shift of over 1.2 Å for some atom or 0.56 Å as a root mean square, but any that DFT was given couldn't be relaxed, or changed too far as it relaxed."]}, "run_times": {"this_property": ["r²SCAN+rVV10 relaxation, 6 runs (10 atoms): from 14 s (48 k-points, 6 steps) to 36 s (240 k-points, 6 steps) on 16 vCPUs (AMD EPYC), summing to 2.4 min."]}}